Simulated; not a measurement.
{"material": "ScCo on β-Ga₂O₃(001)", "family": "contacts to zinc oxide and gallium oxide", "design": {"semiconductor": "beta-Ga2O3", "face": "(001)", "contact": "ScCo"}, "name": "ScCo on β-Ga₂O₃(001)", "semiconductor": "beta-Ga2O3", "semiconductor_face": "(001)", "contact": "ScCo", "contact_structure": "relaxed from COD 1523971", "contact_space_group": "Pm-3m", "spin": "none, so any magnetic order is left out", "terminating_element": null, "segregated_element": null, "method": "Periodic cells of alternating semiconductor and contact, each with two interfaces and its own orientation of the contact, which takes the strain. The learned potential PET-MAD chose each cell's endings and arrangement. The DFT code then relaxed all but the semiconductor's middle in r²SCAN (PAW, 480 eV). A barrier joins r²SCAN's Fermi level to the bulk's HSE06 band edges through the electrostatic potential in that middle. It and the interface energy are means of the cell's two interfaces. The interface energy is against the bulk semiconductor and the strained contact, whose strain energy is the learned potential's, at the chemical potentials given, which are in the middle of any range that is left free, and against the pure element for any added atoms. That with no reservoir has each cell at the potentials that favour it least, of those that the two crystals allow. A relaxation has settled once its forces are under 0.12 eV/Å and the next step promises under 0.03 eV, or once they are under 0.35 eV/Å and two steps have gained under 0.03 eV.", "check_against_measurements": {"summary": "This method failed its comparison with measurements on such contacts. Against published electron barriers of 28 contacts on ZnO and β-Ga₂O₃, it was 0.57 eV off (root mean square), and 0.28 eV too low on average. The difference between two contacts was 0.75 eV off, which is worse than the 0.25 eV of predicting none, as it makes barriers vary with the metal far more than measured ones do. Compounds and interface energies are unchecked. That comparison came before the search was made to favour stoichiometric faces, and a rerun of most of its cases was still worse than predicting none. The calculated gaps of ZnO and β-Ga₂O₃ are only 2.50 and 4.19 eV, against a measured 3.35 (as quoted in Allen's thesis, University of Canterbury, 2008) and 4.88 (as quoted by Mock et al., Physical Review B 96, 245205, 2017), so hole barriers are probably too low. So these values are this method's, and aren't known to be a real contact's.", "properties": {}}, "notes": ["every interface is clean and at 0 K; the search lets the outer 3 to 4 Å of each crystal mix, which for a reactive metal can take up most or all of the contact, as that may be only 11 Å thick", "the search is short and can miss the lowest arrangement, and the barriers have no image lowering or band bending", "the k-mesh is shifted to leave out the zone's centre, so states at a band's very edge aren't sampled; a negative barrier means that the Fermi level lies in the band, and its size is rough", "in choosing the cells, any more or less O than a stoichiometric face has was priced at whichever end of the semiconductor's range of chemical potentials favours it least"], "caution": "Some of these results are doubtful; see the notes after them.", "electron_barrier_eV": -0.07, "hole_barrier_eV": 4.26, "hse06_band_gap_eV": 4.19, "interface_energy_J_per_m2": -2.75, "interface_energy_with_no_reservoir_J_per_m2": -1.39, "values_are": "means over the cells", "cells_without_a_result": 0, "barrier_standard_error_eV": 0.27, "barrier_standard_error_is": "from the 0.27 eV by which such a contact's cells usually scatter", "chemical_potentials_against_the_elements_eV": {"Ga": -2.61, "O": -1.74, "Sc": -0.32, "Co": -0.32}, "cells": [{"contact_face": "(100)", "contact_strains_percent": [-2.4, -3.2], "area_angstrom2": 74.5, "formula": "Co32Ga64O102Sc39", "electron_barrier_eV": -0.07, "hole_barrier_eV": 4.26, "interface_energy_J_per_m2": -2.75, "rough_electron_barriers_at_the_semiconductors_upper_and_lower_faces_from_the_field_in_its_middle_eV": [-0.17, 0.03], "k_mesh": [4, 2, 1], "largest_force_eV_per_angstrom": 0.115, "relaxation_settled": true, "thickest_mixed_layer_angstrom": 3.5, "contact_atoms": 71, "contact_atoms_over_3.6_angstrom_from_the_semiconductors": 33, "structure_from_the_learned_potential": {"lattice_angstrom": [[-6.077, 0.0, 0.0], [0.0, -12.256, 0.0], [2.928, -0.903, 37.954]], "species": ["Sc", "Sc", "Sc", "Sc", "Sc", "Sc", "Sc", "Sc", "Co", "Co", "Co", "Co", "Ga", "Ga", "Ga", "Ga", "Co", "Co", "Co", "Co", "Sc", "Sc", "Sc", "Sc", "O", "O", "O", "O", "Sc", "Sc", "O", "O", "O", "O", "Sc", "Ga", "Ga", "Ga", "Ga", "O", "O", "O", "O", "O", "O", "O", "O", "Ga", "Ga", "Ga", "Ga", "O", "O", "O", "O", "Ga", "Ga", "Ga", "Ga", "O", "O", "O", "O", "O", "O", "O", "O", "Ga", "Ga", "Ga", "Ga", "O", "O", "O", "O", "Ga", "Ga", "Ga", "Ga", "O", "O", "O", "O", "O", "O", "O", "O", "Ga", "Ga", "Ga", "Ga", "O", "O", "O", "O", "Ga", "Ga", "Ga", "Ga", "O", "O", "O", "O", "O", "O", "O", "O", "Ga", "Ga", "Ga", "Ga", "O", "O", "O", "O", "Ga", "Ga", "Ga", "Ga", "O", "O", "O", "O", "O", "O", "O", "O", "Ga", "Ga", "Ga", "Ga", "O", "O", "O", "O", "Ga", "Ga", "Ga", "Ga", "O", "O", "O", "O", "O", "O", "O", "O", "Ga", "Ga", "Ga", "Ga", "O", "O", "O", "O", "Ga", "Ga", "Ga", "Ga", "O", "O", "O", "O", "O", "O", "O", "O", "Ga", "Ga", "Ga", "Ga", "O", "O", "Ga", "Ga", "Ga", "Ga", "O", "O", "O", "O", "O", "O", "O", "O", "O", "O", "Sc", "Sc", "Sc", "Sc", "O", "O", "Sc", "Sc", "Sc", "Sc", "Co", "Co", "Co", "Co", "Co", "Co", "Co", "Co", "Sc", "Sc", "Sc", "Sc", "Sc", "Sc", "Sc", "Sc", "Co", "Co", "Co", "Co", "Co", "Co", "Co", "Co", "Sc", "Sc", "Sc", "Sc", "Sc", "Sc", "Sc", "Sc", "Co", "Co", "Co", "Co", "Co", "Co", "Co", "Co"], "cartesian_positions_angstrom": [[-4.434, -4.186, -15.713], [-1.388, -4.072, -15.641], [-1.427, -10.266, -15.663], [-4.418, -7.238, -15.682], [-4.445, -10.238, -15.534], [-4.444, -1.035, -15.541], [-1.408, -1.015, -15.522], [-1.378, -7.165, -15.527], [-2.861, -5.484, -14.109], [-5.954, -5.454, -14.094], [-2.931, -11.691, -13.964], [-6.0, -11.677, -13.959], [-3.054, -2.892, -13.648], [-5.822, -2.818, -13.608], [-0.065, -9.034, -13.549], [-2.743, -8.973, -13.449], [-4.48, -7.403, -13.383], [-1.461, -1.326, -12.858], [-4.351, -1.155, -12.784], [-1.405, -4.08, -12.544], [-1.218, -6.602, -12.236], [-4.378, -5.181, -12.044], [-4.522, -10.952, -11.938], [-1.462, -11.155, -11.892], [-1.48, -0.752, -10.844], [-4.404, -0.643, -10.807], [-2.889, -6.305, -10.752], [-5.96, -6.07, -10.711], [-5.994, -2.35, -10.68], [-2.954, -2.377, -10.672], [-6.042, -10.627, -10.602], [-2.996, -10.442, -10.48], [-1.437, -3.776, -10.46], [-4.459, -3.836, -10.344], [-3.053, -8.351, -10.045], [-1.478, -5.55, -9.548], [-3.077, -12.0, -9.394], [-4.589, -5.604, -9.354], [-6.076, -11.92, -9.316], [-1.584, -7.57, -8.868], [-4.474, -7.536, -8.851], [-6.042, -1.485, -8.751], [-3.012, -1.534, -8.72], [-3.014, -5.415, -8.19], [-1.54, -11.648, -8.184], [-4.543, -11.641, -8.162], [-0.032, -5.49, -8.15], [-0.02, -7.487, -7.549], [-1.513, -1.362, -7.4], [-4.551, -1.375, -7.393], [-3.027, -7.352, -7.369], [-3.039, -9.348, -7.368], [-0.001, -9.388, -7.316], [-1.497, -3.252, -7.175], [-4.574, -3.268, -7.176], [-1.532, -10.289, -6.843], [-4.547, -10.278, -6.83], [-3.031, -4.157, -6.788], [-0.004, -4.216, -6.764], [-4.587, -7.093, -6.304], [-3.038, -0.936, -6.264], [-1.491, -7.091, -6.295], [0.002, -0.922, -6.27], [-4.552, -10.734, -5.079], [-3.037, -4.669, -5.052], [-1.526, -10.733, -5.086], [-0.001, -4.679, -5.027], [-4.557, -7.505, -4.484], [-3.038, -1.377, -4.484], [-1.519, -7.505, -4.484], [0.0, -1.377, -4.484], [-4.557, -2.371, -4.196], [-3.038, -8.498, -4.196], [-1.519, -2.371, -4.196], [0.0, -8.498, -4.196], [-4.557, -4.28, -3.866], [-3.038, -10.408, -3.866], [-1.519, -4.28, -3.866], [0.0, -10.408, -3.866], [-4.557, -6.171, -3.178], [-3.038, -0.043, -3.178], [-1.519, -6.171, -3.178], [0.0, -0.043, -3.178], [-4.557, -10.242, -2.462], [-3.038, -4.115, -2.462], [-1.519, -10.242, -2.462], [0.0, -4.115, -2.462], [-4.557, -12.133, -1.775], [-3.038, -6.005, -1.775], [-1.519, -12.133, -1.775], [0.0, -6.005, -1.775], [-4.557, -1.787, -1.445], [-3.038, -7.915, -1.445], [-1.519, -1.787, -1.445], [0.0, -7.915, -1.445], [-4.557, -8.908, -1.156], [-3.038, -2.78, -1.156], [-1.519, -8.908, -1.156], [0.0, -2.78, -1.156], [-4.557, -5.652, -0.616], [-3.038, -11.78, -0.616], [-1.519, -5.652, -0.616], [0.0, -11.78, -0.616], [-4.557, -9.376, 0.616], [-3.038, -3.248, 0.616], [-1.519, -9.376, 0.616], [0.0, -3.248, 0.616], [-4.557, -6.119, 1.156], [-3.038, -12.247, 1.156], [-1.519, -6.119, 1.156], [0.0, -12.247, 1.156], [-4.557, -0.985, 1.445], [-3.038, -7.113, 1.445], [-1.519, -0.985, 1.445], [0.0, -7.113, 1.445], [-4.557, -2.894, 1.775], [-3.038, -9.022, 1.775], [-1.519, -2.894, 1.775], [0.0, -9.022, 1.775], [-4.557, -4.785, 2.462], [-3.038, -10.913, 2.462], [-1.519, -4.785, 2.462], [0.0, -10.913, 2.462], [-4.557, -8.857, 3.178], [-3.038, -2.729, 3.178], [-1.519, -8.857, 3.178], [0.0, -2.729, 3.178], [-4.557, -10.747, 3.866], [-3.038, -4.619, 3.866], [-1.519, -10.747, 3.866], [0.0, -4.619, 3.866], [-4.557, -0.401, 4.196], [-3.038, -6.529, 4.196], [-1.519, -0.401, 4.196], [0.0, -6.529, 4.196], [-4.557, -7.522, 4.484], [-3.038, -1.394, 4.484], [-1.519, -7.522, 4.484], [0.0, -1.394, 4.484], [-4.557, -4.265, 5.058], [-3.038, -10.378, 5.058], [-1.519, -4.265, 5.058], [0.0, -10.378, 5.058], [-4.558, -7.998, 6.287], [-3.038, -1.836, 6.27], [-1.519, -7.998, 6.287], [-0.0, -1.836, 6.27], [-3.036, -10.834, 6.813], [-6.074, -10.834, 6.813], [-4.556, -4.702, 6.816], [-1.518, -4.702, 6.816], [-4.556, -11.792, 7.217], [-1.517, -11.791, 7.217], [0.001, -5.7, 7.219], [-3.037, -5.7, 7.219], [-1.519, -1.463, 7.382], [-4.557, -1.463, 7.382], [-0.0, -7.638, 7.412], [-3.038, -7.638, 7.412], [-1.518, -3.358, 8.135], [-4.557, -3.358, 8.135], [-3.037, -9.553, 8.212], [0.001, -9.553, 8.212], [-6.075, -1.24, 8.769], [-3.037, -1.24, 8.769], [-4.556, -7.462, 8.839], [-1.518, -7.463, 8.84], [-6.075, -3.101, 9.526], [-3.037, -3.1, 9.526], [-1.518, -9.358, 9.591], [-4.556, -9.357, 9.59], [-0.001, -4.999, 9.998], [-3.039, -4.999, 9.998], [-4.559, -6.04, 9.989], [-1.521, -6.04, 9.99], [-3.033, -0.144, 10.215], [-6.072, -0.145, 10.215], [-4.553, -11.315, 10.316], [-1.514, -11.315, 10.316], [-4.556, -2.555, 10.622], [-1.518, -2.555, 10.622], [-3.038, -9.075, 10.776], [0.001, -9.075, 10.776], [-4.558, -6.725, 11.737], [-1.52, -6.725, 11.738], [-3.033, -0.536, 12.138], [-6.071, -0.535, 12.138], [-3.04, -7.965, 12.509], [-0.002, -7.965, 12.509], [-4.549, -2.127, 12.64], [-1.511, -2.127, 12.64], [-3.031, -3.63, 12.767], [-6.07, -3.63, 12.767], [-1.507, -11.128, 12.762], [-4.545, -11.128, 12.757], [-4.548, -5.139, 13.123], [-1.51, -5.139, 13.124], [-3.026, -9.719, 14.337], [-6.062, -9.718, 14.337], [-6.066, -0.414, 14.359], [-3.028, -0.414, 14.36], [-3.03, -6.481, 14.68], [-6.062, -6.481, 14.68], [-6.063, -3.51, 14.742], [-3.029, -3.51, 14.742], [-4.542, -8.142, 15.928], [-1.504, -8.141, 15.914], [-1.509, -11.178, 16.007], [-4.548, -11.178, 15.994], [-4.546, -1.924, 16.048], [-1.508, -1.926, 16.042], [-4.545, -5.03, 16.236], [-1.507, -5.031, 16.228], [-3.028, -9.646, 17.57], [-3.028, -6.627, 17.662], [-3.028, -3.444, 17.657], [-3.027, -0.417, 17.628], [-6.067, -9.645, 17.568], [-6.062, -6.627, 17.663], [-6.067, -3.444, 17.657], [-6.071, -0.417, 17.628], [-1.507, -8.12, 19.144], [-1.506, -5.032, 19.224], [-1.511, -1.947, 19.218], [-1.512, -11.161, 19.204], [-4.544, -8.119, 19.181], [-4.544, -5.026, 19.247], [-4.549, -1.946, 19.228], [-4.55, -11.165, 19.159], [-3.048, -9.637, 20.742], [-3.045, -6.592, 20.773], [-3.024, -3.454, 20.776], [-3.024, -0.434, 20.82], [-6.052, -9.634, 20.724], [-6.038, -6.594, 20.776], [-6.072, -3.456, 20.78], [-6.087, -0.434, 20.816]]}, "structure_relaxed_in_r2scan": {"lattice_angstrom": [[-6.077, 0.0, 0.0], [0.0, -12.256, 0.0], [2.938, -0.924, 37.918]], "species": ["Sc", "Sc", "Sc", "Sc", "Sc", "Sc", "Sc", "Sc", "Co", "Co", "Co", "Co", "Ga", "Ga", "Ga", "Ga", "Co", "Co", "Co", "Co", "Sc", "Sc", "Sc", "Sc", "O", "O", "O", "O", "Sc", "Sc", "O", "O", "O", "O", "Sc", "Ga", "Ga", "Ga", "Ga", "O", "O", "O", "O", "O", "O", "O", "O", "Ga", "Ga", "Ga", "Ga", "O", "O", "O", "O", "Ga", "Ga", "Ga", "Ga", "O", "O", "O", "O", "O", "O", "O", "O", "Ga", "Ga", "Ga", "Ga", "O", "O", "O", "O", "Ga", "Ga", "Ga", "Ga", "O", "O", "O", "O", "O", "O", "O", "O", "Ga", "Ga", "Ga", "Ga", "O", "O", "O", "O", "Ga", "Ga", "Ga", "Ga", "O", "O", "O", "O", "O", "O", "O", "O", "Ga", "Ga", "Ga", "Ga", "O", "O", "O", "O", "Ga", "Ga", "Ga", "Ga", "O", "O", "O", "O", "O", "O", "O", "O", "Ga", "Ga", "Ga", "Ga", "O", "O", "O", "O", "Ga", "Ga", "Ga", "Ga", "O", "O", "O", "O", "O", "O", "O", "O", "Ga", "Ga", "Ga", "Ga", "O", "O", "O", "O", "Ga", "Ga", "Ga", "Ga", "O", "O", "O", "O", "O", "O", "O", "O", "Ga", "Ga", "Ga", "Ga", "O", "O", "Ga", "Ga", "Ga", "Ga", "O", "O", "O", "O", "O", "O", "O", "O", "O", "O", "Sc", "Sc", "Sc", "Sc", "O", "O", "Sc", "Sc", "Sc", "Sc", "Co", "Co", "Co", "Co", "Co", "Co", "Co", "Co", "Sc", "Sc", "Sc", "Sc", "Sc", "Sc", "Sc", "Sc", "Co", "Co", "Co", "Co", "Co", "Co", "Co", "Co", "Sc", "Sc", "Sc", "Sc", "Sc", "Sc", "Sc", "Sc", "Co", "Co", "Co", "Co", "Co", "Co", "Co", "Co"], "cartesian_positions_angstrom": [[-4.455, -4.17, -15.666], [-1.411, -4.074, -15.622], [-1.465, -10.248, -15.598], [-4.401, -7.218, -15.737], [-4.465, -10.222, -15.531], [-4.444, -1.025, -15.477], [-1.42, -1.018, -15.484], [-1.366, -7.183, -15.516], [-2.841, -5.498, -14.072], [-6.004, -5.419, -14.063], [-2.975, -11.617, -13.866], [-6.006, -11.598, -13.887], [-3.038, -2.934, -13.597], [-5.875, -2.782, -13.55], [-0.056, -9.026, -13.524], [-2.847, -8.86, -13.374], [-4.645, -7.211, -13.439], [-1.576, -1.19, -12.987], [-4.303, -1.153, -12.807], [-1.389, -4.083, -12.468], [-1.188, -6.646, -12.214], [-4.356, -5.064, -12.031], [-4.531, -10.913, -11.901], [-1.472, -10.978, -11.858], [-1.515, -0.598, -10.689], [-4.446, -0.627, -10.748], [-2.942, -6.26, -10.683], [-5.985, -6.072, -10.668], [-5.987, -2.376, -10.71], [-2.943, -2.369, -10.706], [-6.028, -10.576, -10.539], [-3.016, -10.411, -10.405], [-1.442, -3.769, -10.383], [-4.46, -3.825, -10.282], [-3.046, -8.359, -10.052], [-1.477, -5.531, -9.54], [-3.031, -12.045, -9.432], [-4.566, -5.626, -9.375], [-6.08, -12.001, -9.4], [-1.593, -7.576, -8.824], [-4.473, -7.545, -8.799], [-6.047, -1.539, -8.714], [-3.015, -1.57, -8.686], [-3.014, -5.42, -8.14], [-1.517, -11.671, -8.15], [-4.539, -11.676, -8.16], [-0.014, -5.492, -8.122], [-0.015, -7.487, -7.558], [-1.503, -1.355, -7.413], [-4.546, -1.36, -7.415], [-3.026, -7.352, -7.365], [-3.036, -9.354, -7.27], [0.006, -9.375, -7.213], [-1.493, -3.238, -7.069], [-4.569, -3.245, -7.062], [-1.523, -10.323, -6.85], [-4.546, -10.329, -6.851], [-3.029, -4.159, -6.779], [0.004, -4.223, -6.764], [-4.579, -7.068, -6.268], [-3.031, -0.919, -6.238], [-1.49, -7.071, -6.266], [0.009, -0.907, -6.24], [-4.552, -10.728, -5.05], [-3.036, -4.657, -5.013], [-1.523, -10.725, -5.05], [0.0, -4.667, -4.996], [-4.557, -7.505, -4.484], [-3.038, -1.377, -4.484], [-1.519, -7.505, -4.484], [0.0, -1.377, -4.484], [-4.557, -2.371, -4.196], [-3.038, -8.498, -4.196], [-1.519, -2.371, -4.196], [0.0, -8.498, -4.196], [-4.557, -4.28, -3.866], [-3.038, -10.408, -3.866], [-1.519, -4.28, -3.866], [0.0, -10.408, -3.866], [-4.557, -6.171, -3.178], [-3.038, -0.043, -3.178], [-1.519, -6.171, -3.178], [0.0, -0.043, -3.178], [-4.557, -10.242, -2.462], [-3.038, -4.115, -2.462], [-1.519, -10.242, -2.462], [0.0, -4.115, -2.462], [-4.557, -12.133, -1.775], [-3.038, -6.005, -1.775], [-1.519, -12.133, -1.775], [0.0, -6.005, -1.775], [-4.557, -1.787, -1.445], [-3.038, -7.915, -1.445], [-1.519, -1.787, -1.445], [0.0, -7.915, -1.445], [-4.557, -8.908, -1.156], [-3.038, -2.78, -1.156], [-1.519, -8.908, -1.156], [0.0, -2.78, -1.156], [-4.557, -5.652, -0.616], [-3.038, -11.78, -0.616], [-1.519, -5.652, -0.616], [0.0, -11.78, -0.616], [-4.557, -9.376, 0.616], [-3.038, -3.248, 0.616], [-1.519, -9.376, 0.616], [0.0, -3.248, 0.616], [-4.557, -6.119, 1.156], [-3.038, -12.247, 1.156], [-1.519, -6.119, 1.156], [0.0, -12.247, 1.156], [-4.557, -0.985, 1.445], [-3.038, -7.113, 1.445], [-1.519, -0.985, 1.445], [0.0, -7.113, 1.445], [-4.557, -2.894, 1.775], [-3.038, -9.022, 1.775], [-1.519, -2.894, 1.775], [0.0, -9.022, 1.775], [-4.557, -4.785, 2.462], [-3.038, -10.913, 2.462], [-1.519, -4.785, 2.462], [0.0, -10.913, 2.462], [-4.557, -8.857, 3.178], [-3.038, -2.729, 3.178], [-1.519, -8.857, 3.178], [0.0, -2.729, 3.178], [-4.557, -10.747, 3.866], [-3.038, -4.619, 3.866], [-1.519, -10.747, 3.866], [0.0, -4.619, 3.866], [-4.557, -0.401, 4.196], [-3.038, -6.529, 4.196], [-1.519, -0.401, 4.196], [0.0, -6.529, 4.196], [-4.557, -7.522, 4.484], [-3.038, -1.394, 4.484], [-1.519, -7.522, 4.484], [0.0, -1.394, 4.484], [-4.557, -4.269, 5.027], [-3.038, -10.399, 5.029], [-1.519, -4.269, 5.027], [0.0, -10.399, 5.029], [-4.556, -8.01, 6.252], [-3.037, -1.836, 6.255], [-1.519, -8.01, 6.253], [0.001, -1.836, 6.255], [-3.037, -10.835, 6.814], [-6.076, -10.835, 6.814], [-4.556, -4.698, 6.814], [-1.518, -4.698, 6.815], [-4.556, -11.809, 7.145], [-1.518, -11.809, 7.146], [0.001, -5.708, 7.122], [-3.037, -5.708, 7.121], [-1.518, -1.478, 7.412], [-4.556, -1.478, 7.412], [0.001, -7.647, 7.411], [-3.037, -7.647, 7.412], [-1.518, -3.358, 8.107], [-4.556, -3.358, 8.107], [-3.037, -9.544, 8.161], [0.001, -9.543, 8.162], [-6.074, -1.24, 8.772], [-3.036, -1.24, 8.773], [-4.556, -7.443, 8.773], [-1.517, -7.443, 8.773], [-6.073, -3.119, 9.569], [-3.035, -3.119, 9.569], [-1.517, -9.34, 9.602], [-4.555, -9.34, 9.602], [0.002, -5.04, 9.939], [-3.036, -5.04, 9.939], [-4.555, -6.075, 9.999], [-1.517, -6.076, 10.0], [-3.034, -0.105, 10.224], [-6.072, -0.105, 10.223], [-4.553, -11.274, 10.253], [-1.515, -11.274, 10.253], [-4.554, -2.626, 10.617], [-1.516, -2.626, 10.616], [-3.036, -8.981, 10.7], [0.002, -8.979, 10.7], [-4.554, -6.756, 11.718], [-1.518, -6.756, 11.719], [-3.033, -0.546, 12.08], [-6.071, -0.547, 12.077], [-3.036, -7.974, 12.529], [0.002, -7.972, 12.529], [-4.552, -2.139, 12.675], [-1.513, -2.139, 12.674], [-3.032, -3.622, 12.766], [-6.071, -3.622, 12.765], [-1.512, -11.193, 12.855], [-4.55, -11.193, 12.853], [-4.552, -5.162, 13.106], [-1.513, -5.163, 13.109], [-3.03, -9.754, 14.361], [-6.067, -9.754, 14.36], [-6.069, -0.461, 14.426], [-3.031, -0.462, 14.429], [-3.033, -6.466, 14.672], [-6.067, -6.465, 14.672], [-6.068, -3.487, 14.703], [-3.033, -3.486, 14.703], [-4.549, -8.141, 15.932], [-1.51, -8.14, 15.917], [-1.511, -11.176, 16.033], [-4.551, -11.178, 16.027], [-4.551, -1.932, 16.072], [-1.511, -1.932, 16.069], [-4.55, -5.027, 16.211], [-1.511, -5.028, 16.208], [-3.032, -9.648, 17.568], [-3.032, -6.617, 17.647], [-3.03, -3.443, 17.664], [-3.03, -0.417, 17.646], [-6.067, -9.648, 17.566], [-6.063, -6.617, 17.647], [-6.07, -3.444, 17.663], [-6.072, -0.417, 17.644], [-1.508, -8.117, 19.105], [-1.507, -5.029, 19.214], [-1.513, -1.946, 19.237], [-1.514, -11.158, 19.195], [-4.545, -8.115, 19.156], [-4.547, -5.019, 19.223], [-4.553, -1.943, 19.243], [-4.553, -11.162, 19.173], [-3.049, -9.649, 20.721], [-3.044, -6.589, 20.752], [-3.024, -3.464, 20.768], [-3.03, -0.432, 20.834], [-6.046, -9.645, 20.695], [-6.035, -6.593, 20.751], [-6.075, -3.468, 20.768], [-6.086, -0.433, 20.819]]}}], "notes_on_the_results": {"notes": ["in cell 1 one or more of the contact's atoms have at least four O neighbours, as in their oxide, which the mixed layer's thickness can miss; the barrier is that of this reacted interface", "in cell 1 the two interfaces together hold much more O than the semiconductor's formula gives, as the search could add and remove atoms; a real contact with less O to draw on could have another barrier", "at electron barriers under 0.31 eV the Fermi level is inside r²SCAN's own conduction band, whose electrons may hold the barrier up", "in its cell the two crystals have mixed, so the interface isn't abrupt: the barrier there is that of the mixed layer found, and not of the contact's own crystal and face, and the interface energy includes the heat of that reaction, as far as this thin cell and short search let it go", "the search could add or remove atoms at the chemical potentials given, as if from a reservoir, and the interface energy includes what that gained; had the two crystals been their only source, with pure elements left over, the same cells would give −1.39 J/m², or less if those elements reacted in turn", "the valence edge is the highest level on the k-mesh, without spin–orbit coupling, so the gap and the hole barrier may be a little over this method's converged values"]}, "run_times": ["structure search with the learned potential PET-MAD, 4 runs (181 to 243 atoms): 572 to 1,382 s each on 16 vCPUs (AMD EPYC, Intel Xeon).", "r²SCAN relaxation (237 atoms): 585 s on 16 vCPUs (Intel Xeon).", "r²SCAN single point (237 atoms): 1,624 s on 16 vCPUs (AMD EPYC)."]}